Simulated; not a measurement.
{"formula": "Sn2SbCl7", "space_group": "C2/c", "property": "Mössbauer parameters", "of": {"nucleus": "119Sn"}, "method": {"name": "r²SCAN+rVV10", "program": "dft", "known_error": "In our tests its isomer shifts missed 27 measured ones by 0.12 mm/s on average, and its splittings were typically a quarter off, and too large for tin(II)."}, "notes": ["The parameters are for atoms at rest. Velocities are for the γ ray of 23.87 keV. The splitting has the sign of eQVzz, for the excited level's tabulated quadrupole moment Q of −132 mb (Stone, IAEA, INDC(NDS)-0833, 2021).", "The isomer shift is against CaSnO₃ or SnO₂, from the density at the nucleus by a straight line that is fitted to the measured shifts of 27 sites. How well it ranks similar crystals hasn't been tested.", "Spin–orbit coupling is left out, which can move the gradients at and beside Sn and Sb. In our tests it moved some heavy elements' by next to nothing, and Bi's in Bi₂Se₃ by over half.", "The remaining notes are on the crystal's structure and ground state.", "The gap of a halide in r²SCAN+rVV10 is typically 25 to 35% too narrow, by our tests."], "caution": "The crystal's structure or ground state is in some doubt; see the notes after the results.", "structure": {"cell": {"a": 16.006, "b": 9.187, "c": 11.007, "beta": 134.24}, "sites": [["Sn", "8f", 0.1231, 0.2066, 0.2017], ["Sb", "4e", 0, 0.7454, 0.25], ["Cl", "4e", 0, 0.3406, 0.25], ["Cl", "8f", 0.0794, 0.1866, 0.6109], ["Cl", "8f", 0.1509, 0.0834, 0.9616], ["Cl", "8f", 0.1416, 0.4343, 0.1046]], "relaxed_in": "r²SCAN+rVV10", "starting_structure": "a calculated one from the Alexandria database"}, "values": {"sites": {"Sn": {"isomer_shift_mm_per_s": 3.66, "quadrupole_splitting_mm_per_s": 1.81, "Vzz_1e21_V_per_m2": -21.5, "asymmetry": 0.34, "Vzz_axis": "at 25° to its shortest bond (to Cl)"}}}, "ground_state": {"method": "r²SCAN+rVV10", "program": "dft", "energy_above_hull_meV_per_atom": 64, "magnetic_order": "none"}, "notes_on_the_results": {"notes": ["By Löwdin's projections, Sn's valence shell holds 1.88 s and 1.42 p electrons, of which the p orbital along the axis of Vzz holds 0.60 electrons, and the two across it 0.41 each on average. These counts move charge from anions to cations, so they compare only between sites with like neighbours, and to about 0.03 electron. In our tests an imbalance of under 0.2 electron followed the gradient poorly. In a few test crystals an s electron was worth about +3.6 mm/s of shift, and a p electron −0.4.", "The remaining notes are on the crystal's structure and ground state.", "The crystal's relaxation moved far from the starting structure."]}, "run_times": {"this_property": ["r²SCAN+rVV10 single point with electric field gradients (20 atoms, 4×4×4 k-mesh): 21 s on 16 vCPUs (Intel Xeon).", "r²SCAN+rVV10 single point (20 atoms, 4×4×4 k-mesh): 35 s on 16 vCPUs (Intel Xeon).", "Together these used 15 vCPU-minutes."]}}